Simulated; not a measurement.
{"material": "amorphous Ta₉₀Pb₁₀ oxide", "nominal_atomic_percent": {"O": 70.15, "Pb": 2.99, "Ta": 26.87}, "how_its_cells_were_made": "The learned potential PET-MAD-S 1.6 cooled 6 melts of about 98 atoms (starting temperature 4200 to 4500 K) at 93 to 99 K/ps, with its pressure corrected to DFT's, to 45% of their starting temperature, and then to 300 K in a few ps. VASP, in r²SCAN+rVV10 without spin, then relaxed each glass's atoms and volume at 0 K. Springs kept the hot anions from pairing. So fast a quench leaves more disorder than a real glass has, and the composition may really crystallise or unmix.", "cell": "Number 3 of 6. One cell's values scatter about the glass's.", "atoms_in_the_cell": {"O": 68, "Pb": 3, "Ta": 26}, "structure": {"method": "A learned potential's quench, last relaxed in r²SCAN+rVV10 by our DFT code.", "cubic_cell_side_angstrom": 11.346, "positions_angstrom": {"O": [[1.42, 7.57, 7.71], [7.26, 8.26, 7.31], [10.68, 9.7, 2.9], [10.24, 5.14, 10.09], [2.98, 5.68, 4.65], [3.64, 10.12, 2.19], [8.34, 2.38, 1.01], [1.68, 2.81, 8.57], [9.09, 9.68, 8.9], [9.94, 6.34, 1.65], [8.49, 0.29, 2.91], [1.84, 11.28, 0.42], [4.34, 11.19, 10.86], [2.81, 6.32, 9.88], [3.09, 3.94, 6.81], [5.78, 3.93, 6.67], [9.57, 6.67, 7.73], [6.32, 10.78, 1.81], [2.59, 9.05, 9.98], [7.81, 4.17, 10.27], [6.57, 2.19, 3.48], [1.38, 11.27, 5.98], [8.87, 4.14, 7.73], [3.56, 10.95, 4.92], [5.37, 1.96, 1.27], [1.45, 2.52, 5.16], [1.48, 8.9, 1.22], [5.09, 7.96, 8.98], [11.17, 6.96, 5.0], [3.97, 6.53, 7.28], [1.0, 0.37, 2.93], [0.44, 5.13, 6.98], [3.47, 1.7, 3.48], [3.78, 9.13, 7.33], [5.4, 1.15, 6.0], [6.78, 6.09, 8.87], [3.73, 3.77, 10.56], [8.49, 7.17, 10.29], [7.4, 1.97, 8.61], [7.21, 6.23, 3.04], [2.57, 8.39, 4.17], [10.33, 0.01, 5.08], [2.99, 3.84, 1.68], [5.33, 9.21, 5.45], [1.23, 5.49, 0.38], [7.15, 0.66, 11.02], [10.88, 2.26, 7.01], [9.75, 2.13, 9.58], [5.54, 4.58, 2.05], [3.55, 6.4, 1.71], [0.4, 11.29, 8.61], [7.98, 10.24, 5.57], [10.95, 7.92, 10.6], [6.13, 10.71, 7.78], [9.21, 0.26, 7.38], [3.44, 0.55, 7.85], [6.94, 7.3, 0.91], [10.8, 9.09, 6.79], [5.14, 6.11, 11.19], [8.62, 8.46, 3.79], [5.71, 6.48, 5.59], [10.5, 10.48, 0.09], [4.83, 3.77, 4.41], [5.18, 7.93, 3.09], [4.89, 8.82, 0.21], [8.07, 2.38, 5.81], [8.72, 8.92, 1.09], [7.14, 9.25, 10.35]], "Pb": [[0.67, 1.52, 10.13], [1.5, 6.61, 3.27], [4.23, 2.73, 8.61]], "Ta": [[6.23, 2.65, 5.39], [6.36, 7.35, 10.28], [5.46, 7.85, 6.8], [8.11, 2.35, 10.38], [4.39, 10.91, 6.75], [3.1, 9.84, 0.3], [3.22, 5.25, 0.11], [11.16, 7.08, 6.77], [5.51, 6.44, 1.92], [7.11, 1.28, 1.91], [7.84, 10.09, 7.41], [5.99, 10.46, 0.01], [1.15, 3.42, 6.9], [8.61, 5.53, 8.96], [9.0, 2.24, 7.46], [9.34, 9.05, 10.64], [3.0, 7.73, 8.67], [4.42, 3.05, 2.5], [11.13, 10.94, 6.93], [4.24, 5.12, 5.81], [10.93, 6.22, 0.03], [9.22, 10.36, 4.02], [8.43, 7.4, 2.29], [4.07, 9.27, 3.81], [2.01, 0.89, 4.39], [0.42, 10.39, 1.53]]}}, "density": {"method": "The volume that VASP's r²SCAN+rVV10 gave after the learned potential's quench.", "known_error": "It was 4% from the measured density (root mean square) in 45 oxide glasses and dense films.", "g_per_cm3": 7.29}, "thermal_conductivity": {"method": "Calculated by the harmonic theory of Allen and Feldman, in r²SCAN+rVV10 without spin, by our plane-wave PAW DFT code. That relaxed the cell's atoms again at its volume, to 0.003 eV/Å, and found its force constants by perturbation theory, at 500 eV and Γ. They were interpolated to 4×4×4 wavevectors, with the long-ranged forces of the Born charges. A mode's diffusivity sums its couplings to the others by the heat flux, and we gave that sum's delta function a Gaussian's standard deviation of 1.1 meV, which is four spacings of the lower half of the modes. The modes have Bose–Einstein statistics, and the structure is frozen at every temperature. Anharmonicity, the long free paths of sound waves, any electrons' heat and a film's interfaces are left out.", "known_error": "It usually reads low, and it failed its check on films. For about 55 bulk oxide glasses at room temperature, it gave a median 0.8 of the measured value, and 0.65 to 1.1 for eight in ten. About a quarter of those were measured as diffusivities, which we multiplied by our own heat capacities. For 19 oxide and nitride films the median was 0.8 too, but that range was 0.5 to 1.6, and it predicted the changes between one laboratory's films no better than assuming none. In–Zn and In–Ga–Zn oxides read 0.45 to 0.75, and no oxide of Hf or Zr could be checked. Other temperatures are nearly unchecked, and the cold values can be much lower still, as Si₃N₄'s was at 100 K.", "at_300_k_w_per_m_k": 0.57, "along_x_y_and_z_at_300_k_w_per_m_k": [0.556, 0.582, 0.571], "by_temperature_w_per_m_k": {"100 K": 0.314, "150 K": 0.412, "200 K": 0.481, "250 K": 0.532, "300 K": 0.57, "400 K": 0.62, "500 K": 0.65, "600 K": 0.668}}, "dielectric_response": {"method": "Perturbation theory in r²SCAN+rVV10 by our DFT code, on a shifted 2×2×2 mesh, with the ions' part from the harmonic modes at Γ. One soft mode can dominate that part in a cell.", "known_error": "These weren't themselves checked against measurements. In 356 oxide cells both constants were a median 2% above those of a method in VASP, whose static constant erred by about 25% against measured oxides. That one was 1.6 to 1.8 times too high for five of nine films with much La or Zr, and only 0.4 to 0.6 of the four highest measured constants, those of Nb₂O₅, SrTa₂O₆, LaLuO₃ and a bismuth borate.", "electronic_dielectric_constant": 4.06, "static_dielectric_constant": 16.3, "mean_born_charges_e": {"O": -2.41, "Pb": 3.25, "Ta": 5.92}}, "run_times": ["r²SCAN+rVV10 relaxation, perturbation theory with a field and Allen–Feldman sums in our DFT code (97 atoms): 568 s on 16 vCPUs (AMD EPYC)."]}